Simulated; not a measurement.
{"material": "anatase TiO₂, as a (001) film clamped to the lattice of CaRuO₃", "wanted": "its permittivity, soft modes and gap, as a capacitor's dielectric", "series": ["anatase TiO₂, as a (001) film clamped to the lattice of an electrode: the electrode changes", "anatase TiO₂, as a (001) film strained towards the lattice of CaRuO₃: the share of the misfit changes"], "method": "Plane-wave PAW DFT in VASP 6.6.1 (a patched build, r10), at 0 K and without spin, in a neutral periodic cell, Ti₈O₁₆. It has a cutoff of 600 eV, mostly the GW potentials, a correction for Pulay stress, and 8 k-points, moved a quarter of a step off Γ. The learned potential PET-MAD searched for distortions from 33 shaken starts, and PBEsol relaxed its lowest minimum. Each functional relaxed the atoms and the lattice itself, and went on downhill wherever a vibration at Γ was unstable, alone or with a strain, whose stiffness was taken from the learned potential. So only distortions with this cell's period were tried. The film is a bulk cell with no surfaces, which can stretch and shear out of its plane. Its strain is counted from the stress-free cell's lattice in the same functional, made tetragonal at its own volume, and is positive in tension. The electrode gives only its lattice, which is relaxed in that functional without spin. The misfit is between the two crystals' lattices, each averaged to its ideal phase's symmetry. Force constants are by central differences: along all 69 directions in PBEsol, and along the soft and polar ones (15 in r²SCAN+rVV10 and 17 in the LDA) in the others, with PBEsol's between the rest. Optical permittivities and Born charges are by perturbation theory, which VASP doesn't have for meta-GGAs. So each permittivity that is labelled r²SCAN+rVV10 has that functional's structure and forces, but PBEsol's optical part and Born charges on that structure. For fields of 1 MV/cm, the atoms are relaxed at fixed strain under the field's forces on their zero-field Born charges, with the symmetry that the field leaves. Gaps are on a finer mesh through Γ. A hybrid's is for the r²SCAN+rVV10 structure, as PBEsol's gap there plus the hybrid's change from it on a coarse mesh. The dielectric-dependent hybrid is PBE0 with its share of exact exchange set to 1 over PBEsol's mean optical permittivity there. G₀W₀'s gap is likewise PBEsol's plus its change, from PBEsol's orbitals in the primitive cell, with full-frequency screening and the basis extrapolated from cutoffs of 250 and 400 eV.", "definitions": "Permittivities are relative and at fixed strain, for one domain with classical ions at 0 K, and have no part from moving walls, hopping defects or carriers. a, b and c are the conventional axes of the ideal anatase structure, as this cell deforms them. Where it shears them, values along a, b and c are along the three perpendicular directions that lie nearest to them. A mean is a third of the trace. A numerical range is for every force constant being 0.1 eV/Å² stiffer or softer, and a permittivity is given as over a value where a direction that carries a dipole is too flat to resolve. The permittivity between two fields is the change in electric displacement over the change in field, each applied to the relaxed cell. An axis's soft mode is the lowest transverse vibration that gives at least a tenth of the ions' permittivity along it, or else the one that gives most. Where several give about a tenth, a slight change in the forces can change which that is. Even with no strain, a film's plane can split equal vibrations, and so their share. A negative frequency is an imaginary one. A polar distortion is one that allows a polarisation which the ions on their ideal sites wouldn't, and may be only a dopant's off-centring. Shifts are from the nearest ideal sites, less the anions' mean shift. Their polarisation has no part from the electrons, and includes that of the atoms that move around a dopant or vacancy, which isn't ferroelectricity. Space groups hold within 0.012 Å, and coordinations are Hoppe's effective ones. A cell's framework is the bonds of the cations on Ti's sites, up to 1.3 times each one's mean length. The cell counts as its phase while it keeps most of the ideal framework's bonds, gains few others, and keeps roughly its shape, so it may be tilted, distorted, or rebuilt around a dopant.", "known_errors": ["Against measurements, where the first method is judged by marks that were set beforehand. In these checks alone, a cell with any polar distortion counts as having a 1/ε of 0, since none of the measured crystals is ferroelectric.", "1/ε of rutile, anatase, SnO₂ and GeO₂ at room temperature, in r²SCAN+rVV10, PBEsol and the LDA: 7 values are off by a mean 27%, 31% and 21%, or with signs −23%, −31% and −19% (mark 20%). That misses.", "1/ε of rutile, titanates and BaZrO₃ under 50 K, in r²SCAN+rVV10, PBEsol and the LDA: 6 values are off by a mean 32%, 49% and 31%, or with signs −27%, −49% and −2.7% (mark 20%). That misses.", "1/ε between undoped oxides or their axes, in r²SCAN+rVV10, PBEsol and the LDA: 20 changes are off by 23%, 24% and 26% of their mean size (mark 50%); the sign is right in 20, 20 and 20 of 20 (mark 80%). That passes. Scored again afterwards, with each polar cell's own permittivity: 20 changes are off by 24%, 26% and 26% of their mean size; the sign is right in 20, 19 and 20 of 20.", "Anatase's soft mode under strain, with no measurement on strained rutile, in r²SCAN+rVV10, PBEsol and the LDA: 3 changes are off by 113%, 121% and 62% of their mean size (mark 50%); the sign is right in 3, 3 and 3 of 3 (mark 100%). That misses.", "SrTiO₃'s permittivity between ±1 MV/cm at room temperature, from a fit that is probably extrapolated, and which of two directions in rutile a field lowers more, in r²SCAN+rVV10, PBEsol and the LDA: 1 value is off by 39%, 54% and 17%, or with signs 39%, 54% and 17% (mark 30%); the sign is right in 1, 1 and 1 of 1 (mark 100%). That misses.", "Undoped oxides' soft modes at room temperature, in r²SCAN+rVV10, PBEsol and the LDA: 11 values are off by a mean 17%, 27% and 15%, or with signs −14%, −27% and −9% (mark 15%). That misses.", "Lattice constants from rutile to RuO₂, IrO₂ and SnO₂, in r²SCAN+rVV10, PBEsol and the LDA: 6 changes are off by 10%, 17% and 16% of their mean size (mark 20%); the sign is right in 6, 6 and 6 of 6 (mark 100%). That passes.", "Undoped oxides' lattice constants at room temperature, in r²SCAN+rVV10, PBEsol and the LDA: 12 values are off by a mean 0.2%, 0.3% and 1.2%, or with signs −0.2%, −0.3% and −1.2% (mark 0.5%). That passes.", "Undoped oxides' optical permittivity, which for the first method is PBEsol's on its structure, in r²SCAN+rVV10, PBEsol and the LDA: 7 values are off by a mean 15%, 16% and 15%, or with signs 15%, 16% and 15% (mark 10%). That misses.", "Undoped oxides' gaps, mostly optical ones, in HSE06, the dielectric-dependent hybrid, r²SCAN+rVV10, PBEsol and the LDA: 18 values are off by a mean 8%, 6%, 29%, 42% and 40%, or with signs −2.6%, 3.0%, −29%, −42% and −40% (mark 10%); 11 changes are off by 38%, 20%, 38%, 48% and 43% of their mean size (mark 50%); the sign is right in 10, 11, 10, 9 and 10 of 11 (mark 80%). That passes.", "A ferroelectric cell's permittivity is that of one frozen domain. So a dopant or strain that makes it more polar can lower it here, and yet raise it at room temperature, by bringing the Curie point nearer. No such permittivity has a check against measurements.", "A finer k-mesh moved a soft mode's force constant by up to 0.1 eV/Å² in rutile, anatase and SrTiO₃, which is about 3% of a permittivity of 100, and 30% of one of 1,000. Equivalent axes can differ by as much. Four cases were repeated whole on finer meshes, which moved their gaps by under 1%.", "In the first 63 repeats in Quantum ESPRESSO, with other potentials, PBEsol's 1/ε differed by a median 3%. Soft crystals differed more: KTaO₃'s permittivity was about 330 here and 2,500 there, and BaO's 109 and 75.", "The learned potential slightly favours polar forms. Of the first 135 cells that were searched again from another seed, two ended lower, by 1 and 4 meV per formula unit. "], "static_permittivity_normal_to_the_film": {"r²SCAN+rVV10": 27.3, "PBEsol": 29.1, "LDA": 27.2}, "static_permittivity_along_a_b_c": {"r²SCAN+rVV10": [77.6, 77.6, 27.3], "PBEsol": [85.5, 85.5, 29.1], "LDA": [63.7, 63.7, 27.2]}, "mean_static_permittivity": {"r²SCAN+rVV10": 60.8, "PBEsol": 66.7, "LDA": 51.5}, "optical_permittivity_along_a_b_c": {"PBEsol on the r²SCAN+rVV10 structure": [6.89, 6.89, 6.37], "PBEsol": [6.88, 6.88, 6.35], "LDA": [6.92, 6.92, 6.34]}, "normal to the film": {"static_permittivity's_numerical_range": {"r²SCAN+rVV10": [27.1, 27.4], "PBEsol": [28.9, 29.3], "LDA": [27.0, 27.4]}, "permittivity_between_fields_of_±1_MV_per_cm": {"r²SCAN+rVV10": 27.2, "PBEsol": 29.1, "LDA": 27.1}, "polarisation_gained_in_each_field_uC_per_cm2": {"r²SCAN+rVV10": [2.32, 2.32], "PBEsol": [2.49, 2.49], "LDA": [2.31, 2.31]}, "energy_stored_in_each_field_J_per_cm3": {"r²SCAN+rVV10": [1.16, 1.16], "PBEsol": [1.25, 1.25], "LDA": [1.15, 1.15]}}, "soft_mode_along_a_b_c_per_cm": {"r²SCAN+rVV10": [211, 211, 349], "PBEsol": [199, 199, 334], "LDA": [226, 226, 352]}, "its_share_of_the_ions'_permittivity": {"r²SCAN+rVV10": [0.9, 0.9, 1.0], "PBEsol": [0.9, 0.9, 1.0], "LDA": [0.83, 0.83, 1.0]}, "the_cell's_lowest_and_highest_optical_vibration_per_cm": {"PBEsol": [63, 788]}, "gap_eV": {"r²SCAN+rVV10": 2.43, "PBEsol": 2.04, "LDA": 2.02, "HSE06": 3.58, "dielectric-dependent hybrid": 3.38, "G₀W₀": 3.78}, "dielectric-dependent_hybrid's_share_of_exact_exchange": 0.149, "space_group": {"r²SCAN+rVV10": "I4_1/amd", "PBEsol": "I4_1/amd", "LDA": "I4_1/amd"}, "a_b_c_A": {"r²SCAN+rVV10": [3.816, 3.816, 9.382], "PBEsol": [3.808, 3.808, 9.41], "LDA": [3.772, 3.772, 9.347]}, "angles_deg": {"r²SCAN+rVV10": [90.0, 90.0, 90.0], "PBEsol": [90.0, 90.0, 90.0], "LDA": [90.0, 90.0, 90.0]}, "volume_per_formula_unit_A3": {"r²SCAN+rVV10": 34.16, "PBEsol": 34.12, "LDA": 33.25}, "mean_polar_shift_of_Ti_along_a_b_c_A": {"r²SCAN+rVV10": [0.0, 0.0, 0.0], "PBEsol": [0.0, 0.0, 0.0], "LDA": [0.0, 0.0, 0.0]}, "as_a_film": {"normal_along_a_b_c": [0.0, 0.0, 1.0], "electrode's_a_A": {"r²SCAN+rVV10": [3.816], "PBEsol": [3.808], "LDA": [3.772]}, "strain_of_a_that_sets_the_plane_percent": {"r²SCAN+rVV10": [1.1], "PBEsol": [1.03], "LDA": [0.8]}, "mean_stress_in_the_plane_GPa": {"r²SCAN+rVV10": 3.4, "PBEsol": 2.9, "LDA": 2.4}, "energy_over_the_stress-free_cell_meV_per_formula_unit": {"r²SCAN+rVV10": 8.1, "PBEsol": 6.3, "LDA": 4.0}}, "what_explains_them_in_r²SCAN+rVV10": {"by_element": {"Ti": {"mean_bond_A": 1.953, "shortest_bond_A": 1.945, "coordination": 6.0, "largest_shift_A": 0.0, "mean_PBEsol_born_charge_along_a_b_c_e": [6.53, 6.53, 5.82]}, "O": {"largest_shift_A": 0.02, "mean_PBEsol_born_charge_along_a_b_c_e": [-3.26, -3.26, -2.91]}}, "framework's_bonds": {"ideal": 48, "lost": 0, "new": 0}, "valence_edge": {"over_the_mean_potential_at_the_oxygen_cores_eV": 122.31, "elements'_shares": {"O": 0.97}}, "conduction_edge": {"over_the_mean_potential_at_the_oxygen_cores_eV": 124.74, "elements'_shares": {"Ti": 0.98}}}, "changes": {"from": "anatase TiO₂, as a (001) film at 0% biaxial strain", "1000 over the static permittivity normal to the film": {"r²SCAN+rVV10": 0.7, "PBEsol": 0.6, "LDA": 0.3, "methods_agree_on_the_sign": "too close to tell"}, "1000 over the mean static permittivity": {"r²SCAN+rVV10": -4.5, "PBEsol": -4.2, "LDA": -3.0, "methods_agree_on_the_sign": "yes"}, "the permittivity between fields of ±1 MV/cm normal to the film": {"r²SCAN+rVV10": -0.6, "PBEsol": -0.5, "LDA": -0.3, "methods_agree_on_the_sign": "too close to tell"}, "the gap, in eV": {"r²SCAN+rVV10": -0.12, "PBEsol": -0.1, "LDA": -0.09, "HSE06": -0.11, "dielectric-dependent hybrid": -0.12, "methods_agree_on_the_sign": "yes"}}, "r²SCAN+rVV10_structure": {"cell_A": [[3.816, 3.816, 0.0], [3.816, -3.816, 0.0], [0.0, 0.0, -9.382]], "fractional_positions": {"Ti": "0.0000 0.5000 0.5000; 0.5000 0.0000 0.5000; 0.2500 0.2500 0.2500; 0.0000 0.0000 0.0000; 0.2500 0.7500 0.7500; 0.7500 0.2500 0.7500; 0.7500 0.7500 0.2500; 0.5000 0.5000 0.0000", "O": "0.0000 0.5000 0.2900; 0.0000 0.5000 0.7100; 0.0000 0.0000 0.7900; 0.5000 0.0000 0.2900; 0.2500 0.2500 0.0400; 0.2500 0.2500 0.4600; 0.5000 0.0000 0.7100; 0.0000 0.0000 0.2100; 0.2500 0.7500 0.5400; 0.2500 0.7500 0.9600; 0.5000 0.5000 0.7900; 0.7500 0.2500 0.5400; 0.7500 0.7500 0.0400; 0.7500 0.7500 0.4600; 0.7500 0.2500 0.9600; 0.5000 0.5000 0.2100"}}, "run_times": ["a search with the learned potential PET-MAD, 3 runs (20 to 24 atoms): 58 to 84 s each on 16 vCPUs (AMD EPYC).", "PBEsol relaxation in VASP, 5 runs (20 to 24 atoms): 142 to 4,984 s each on 16 vCPUs (AMD EPYC, Intel Xeon).", "PBEsol forces on displaced atoms in VASP, 2 runs (24 atoms): 321 to 558 s each on 16 vCPUs (AMD EPYC).", "r²SCAN+rVV10 relaxation in VASP, 3 runs (20 to 24 atoms): 640 to 2,791 s each on 16 vCPUs (AMD EPYC, Intel Xeon).", "PBEsol permittivity and Born charges by perturbation theory in VASP, 3 runs (24 atoms): 507 to 895 s each on 16 vCPUs (AMD EPYC, Intel Xeon).", "r²SCAN+rVV10 forces on displaced atoms in VASP, 2 runs (24 atoms): 898 to 1,030 s each on 16 vCPUs (AMD EPYC, Intel Xeon).", "r²SCAN+rVV10 relaxation under constant forces in VASP (24 atoms): 585 s on 16 vCPUs (AMD EPYC).", "r²SCAN+rVV10 levels on a fine mesh in VASP (24 atoms): 633 s on 16 vCPUs (AMD EPYC).", "PBEsol relaxation under constant forces in VASP (24 atoms): 82 s on 16 vCPUs (Intel Xeon).", "PBEsol levels on a fine mesh in VASP, 3 runs (24 atoms): 250 to 349 s each on 16 vCPUs (AMD EPYC).", "LDA relaxation in VASP, 3 runs (20 to 24 atoms): 172 to 1,035 s each on 16 vCPUs (AMD EPYC, Intel Xeon).", "LDA forces on displaced atoms in VASP, 3 runs (24 atoms): 146 to 302 s each on 16 vCPUs (AMD EPYC, Intel Xeon).", "LDA permittivity and Born charges by perturbation theory in VASP (24 atoms): 451 s on 16 vCPUs (AMD EPYC).", "LDA relaxation under constant forces in VASP (24 atoms): 96 s on 16 vCPUs (AMD EPYC).", "LDA levels on a fine mesh in VASP (24 atoms): 284 s on 16 vCPUs (AMD EPYC).", "HSE06 single point in VASP, 2 runs (24 atoms): 485 to 652 s each on 32 vCPUs (AMD EPYC).", "dielectric-dependent hybrid single point in VASP (24 atoms): 521 s on 32 vCPUs (AMD EPYC).", "PBEsol levels corrected by G₀W₀ in VASP (6 atoms): 558 s on 32 vCPUs (AMD EPYC)."]}